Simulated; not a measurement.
{"formula": "Hf2NiCu3", "space_group": "P4mm", "property": "magnetic moments under pressure", "method": {"name": "r²SCAN, from cells of slightly less and more volume with the shape and atoms relaxed, at 0 K", "program": "dft", "known_error": "In our tests of r²SCAN on three strongly magnetic metals, the net moment's fall with pressure was within 12% of the measured one in two of them, but three times too small in YFe₂, and in 29 crystals whose d ln m/d ln V was 1 or more, another meta-GGA found no magnetic order in half, and typically differed by a factor of two in the rest."}, "notes": ["The values leave out spin–orbit coupling."], "caution": "The crystal's structure or ground state is in some doubt; see the notes after the results.", "values": {"log_moment_slope_with_log_volume": 0.0, "hydrostatic_bulk_modulus_GPa": 155}, "structure": {"cell": {"a": 3.269, "c": 8.199}, "sites": [["Hf", "1a", 0, 0, 0], ["Hf", "1b", 0.5, 0.5, 0.4884], ["Ni", "1a", 0, 0, 0.3285], ["Cu", "1a", 0, 0, 0.6702], ["Cu", "1b", 0.5, 0.5, 0.17], ["Cu", "1b", 0.5, 0.5, 0.82]], "relaxed_in": "r²SCAN", "starting_structure": "a guess, made by putting other elements into a known structure and scaling its cell"}, "ground_state": {"method": "r²SCAN", "program": "dft", "energy_above_hull_meV_per_atom": 44, "magnetic_order": "ferromagnetic", "kind_of_order_is_decided_in_this_method": false}, "notes_on_the_results": {"notes": ["With 2% less and more volume (steps of 0.02 in ln V), and the shape and atoms relaxed, in the same magnetic order, the pressure changes by +3.23 and −2.96 GPa, which is a bulk modulus of 155 GPa. Each 1% of volume changes a by 0.37% and c by 0.27%.", "The integral of the spin density's size, which is 0.05 μB per atom, changes by +0.09% when squeezed and by +0.08% when stretched, so d ln m/d ln V is 0.00. The net moment changes by +0.003 and −0.002 μB per formula unit.", "The remaining notes are on the crystal's structure and ground state.", "The magnetic order is undecided, since a rougher run with opposed spins, which are slight within the atomic spheres, ended near or below parallel spins and wasn't followed up. DFT often gives a metal weak moments that the real one lacks, so this one's may not be real."]}, "run_times": {"this_property": ["r²SCAN relaxation in a fixed cell, 5 runs (6 atoms, 968 k-points, spin-polarised): from 19 s (1 step) to 72 s (4 steps) on 16 vCPUs (Intel Xeon), summing to 3.0 min."]}}